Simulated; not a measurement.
{"series": "The 180° wall on (100), in PbTiO₃, a bulk crystal with a and b held at SrTiO₃'s measured lattice constant (doi:10.1007/s002690000103) and c relaxed, as in an epitaxial film, with Zr in place of Ti, neutral, at (0.5, 0.5, 0.5) of the non-polar parent's cell", "what_changes": "the cell's width", "about": "These values are gathered from the members' own records, and the series may have further members that aren't given here. A pair of members is compared in the methods that have both. The methods disagree on it if two put it in opposite orders, each by more than any stated margin, and it's otherwise too close to tell if one is within that margin. Signs are counted likewise. A percentage is null where the mean size is within the margin. Agreement between methods doesn't show that they're right.", "quantities": [{"quantity": "the defect's binding energy to the wall, in eV", "methods_and_checks": ["Plane-wave PAW DFT at 0 K in the DFT code. The structures are r²SCAN+rVV10's, and the other methods are single points on those. No measured binding energy was found. In cells of 1.5 to 2.25 times the area, those of 54 cases in wurtzites changed on average by 7% of their mean size (one more took another form), three in PbTiO₃ by 27% and nine in HfO₂ by 23%."], "members": [{"member": "one defect to 65 Å²", "r²SCAN+rVV10": 0.075, "r²SCAN": 0.077, "PBEsol": 0.067, "LDA": 0.083, "HSE06": 0.096}, {"member": "one defect to 145 Å²", "r²SCAN+rVV10": 0.082, "r²SCAN": 0.085, "PBEsol": 0.073, "LDA": 0.091, "HSE06": 0.104}], "agreement": {"margin": 0.02, "all methods": {"on_each_member's_sign": {"agree": 2, "disagree": 0}, "on_each_pair's_order": {"agree": 0, "disagree": 0, "too_close_to_tell": 1}}, "r²SCAN against r²SCAN+rVV10": {"on_each_member's_sign": {"agree": 2, "disagree": 0}, "on_each_pair's_order": {"agree": 0, "disagree": 0, "too_close_to_tell": 1}, "mean_difference": 0.0025, "mean_absolute_difference_as_percent_of_the_mean_size": 3.2, "mean_absolute_difference_in_changes_between_members_as_percent_of_their_mean_size": null}, "PBEsol against r²SCAN+rVV10": {"on_each_member's_sign": {"agree": 2, "disagree": 0}, "on_each_pair's_order": {"agree": 0, "disagree": 0, "too_close_to_tell": 1}, "mean_difference": -0.0085, "mean_absolute_difference_as_percent_of_the_mean_size": 10.8, "mean_absolute_difference_in_changes_between_members_as_percent_of_their_mean_size": null}, "LDA against r²SCAN+rVV10": {"on_each_member's_sign": {"agree": 2, "disagree": 0}, "on_each_pair's_order": {"agree": 0, "disagree": 0, "too_close_to_tell": 1}, "mean_difference": 0.0085, "mean_absolute_difference_as_percent_of_the_mean_size": 10.8, "mean_absolute_difference_in_changes_between_members_as_percent_of_their_mean_size": null}, "HSE06 against r²SCAN+rVV10": {"on_each_member's_sign": {"agree": 2, "disagree": 0}, "on_each_pair's_order": {"agree": 0, "disagree": 0, "too_close_to_tell": 1}, "mean_difference": 0.0215, "mean_absolute_difference_as_percent_of_the_mean_size": 27.4, "mean_absolute_difference_in_changes_between_members_as_percent_of_their_mean_size": null}}}, {"quantity": "the barrier of the step through the defect, as the mean of its two directions, less the clean wall's, in eV", "methods_and_checks": ["Plane-wave PAW DFT at 0 K in the DFT code. The structures are r²SCAN+rVV10's, and the other methods are single points on those. These barriers are for a periodic cell, and none has been checked against a measurement. In AlN eight defects' effects on one changed by 100% of their mean size, on average, in a cell of twice the area. The wall was held flat, so that all the rows of atoms in one plane reverse together. A wall that moves row by row meets lower barriers."], "members": [{"member": "one defect to 65 Å²", "r²SCAN+rVV10": -0.089, "r²SCAN": -0.093, "PBEsol": -0.085, "LDA": -0.091, "HSE06": -0.122}, {"member": "one defect to 145 Å²", "r²SCAN+rVV10": -0.14, "r²SCAN": -0.145, "PBEsol": -0.139, "LDA": -0.16, "HSE06": -0.176}], "agreement": {"margin": 0.02, "all methods": {"on_each_member's_sign": {"agree": 2, "disagree": 0}, "on_each_pair's_order": {"agree": 1, "disagree": 0}}, "r²SCAN against r²SCAN+rVV10": {"on_each_member's_sign": {"agree": 2, "disagree": 0}, "on_each_pair's_order": {"agree": 1, "disagree": 0}, "mean_difference": -0.0045, "mean_absolute_difference_as_percent_of_the_mean_size": 3.9, "mean_absolute_difference_in_changes_between_members_as_percent_of_their_mean_size": 2.0}, "PBEsol against r²SCAN+rVV10": {"on_each_member's_sign": {"agree": 2, "disagree": 0}, "on_each_pair's_order": {"agree": 1, "disagree": 0}, "mean_difference": 0.0025, "mean_absolute_difference_as_percent_of_the_mean_size": 2.2, "mean_absolute_difference_in_changes_between_members_as_percent_of_their_mean_size": 5.9}, "LDA against r²SCAN+rVV10": {"on_each_member's_sign": {"agree": 2, "disagree": 0}, "on_each_pair's_order": {"agree": 1, "disagree": 0}, "mean_difference": -0.011, "mean_absolute_difference_as_percent_of_the_mean_size": 9.6, "mean_absolute_difference_in_changes_between_members_as_percent_of_their_mean_size": 35.3}, "HSE06 against r²SCAN+rVV10": {"on_each_member's_sign": {"agree": 2, "disagree": 0}, "on_each_pair's_order": {"agree": 1, "disagree": 0}, "mean_difference": -0.0345, "mean_absolute_difference_as_percent_of_the_mean_size": 30.1, "mean_absolute_difference_in_changes_between_members_as_percent_of_their_mean_size": 5.9}}}, {"quantity": "the highest climb to pass the defect, in the harder direction, less the clean wall's barrier, in eV", "methods_and_checks": ["Plane-wave PAW DFT at 0 K in the DFT code. The structures are r²SCAN+rVV10's, and the other methods are single points on those. These barriers are for a periodic cell, and none has been checked against a measurement. In AlN eight defects' effects on one changed by 100% of their mean size, on average, in a cell of twice the area. The wall was held flat, so that all the rows of atoms in one plane reverse together. A wall that moves row by row meets lower barriers."], "members": [{"member": "one defect to 65 Å²", "r²SCAN+rVV10": 0.076, "r²SCAN": 0.078, "PBEsol": 0.067, "LDA": 0.085, "HSE06": 0.097}, {"member": "one defect to 145 Å²", "r²SCAN+rVV10": 0.082, "r²SCAN": 0.085, "PBEsol": 0.073, "LDA": 0.091, "HSE06": 0.106}], "agreement": {"margin": 0.02, "all methods": {"on_each_member's_sign": {"agree": 2, "disagree": 0}, "on_each_pair's_order": {"agree": 0, "disagree": 0, "too_close_to_tell": 1}}, "r²SCAN against r²SCAN+rVV10": {"on_each_member's_sign": {"agree": 2, "disagree": 0}, "on_each_pair's_order": {"agree": 0, "disagree": 0, "too_close_to_tell": 1}, "mean_difference": 0.0025, "mean_absolute_difference_as_percent_of_the_mean_size": 3.2, "mean_absolute_difference_in_changes_between_members_as_percent_of_their_mean_size": null}, "PBEsol against r²SCAN+rVV10": {"on_each_member's_sign": {"agree": 2, "disagree": 0}, "on_each_pair's_order": {"agree": 0, "disagree": 0, "too_close_to_tell": 1}, "mean_difference": -0.009, "mean_absolute_difference_as_percent_of_the_mean_size": 11.4, "mean_absolute_difference_in_changes_between_members_as_percent_of_their_mean_size": null}, "LDA against r²SCAN+rVV10": {"on_each_member's_sign": {"agree": 2, "disagree": 0}, "on_each_pair's_order": {"agree": 0, "disagree": 0, "too_close_to_tell": 1}, "mean_difference": 0.009, "mean_absolute_difference_as_percent_of_the_mean_size": 11.4, "mean_absolute_difference_in_changes_between_members_as_percent_of_their_mean_size": null}, "HSE06 against r²SCAN+rVV10": {"on_each_member's_sign": {"agree": 2, "disagree": 0}, "on_each_pair's_order": {"agree": 0, "disagree": 0, "too_close_to_tell": 1}, "mean_difference": 0.0225, "mean_absolute_difference_as_percent_of_the_mean_size": 28.5, "mean_absolute_difference_in_changes_between_members_as_percent_of_their_mean_size": null}}}]}